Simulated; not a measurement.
{"formula": "Ba2MgBiSb", "space_group": "Cmc2_1", "property": "refractive index and optical absorption", "method": {"name": "r²SCAN+rVV10 by independent particles, moved to HSE06's gap, without excitons, local fields, phonons or spin–orbit coupling", "program": "dft", "known_error": "In our tests on 54 crystals with direct gaps over 1.2 eV, it missed the refractive index measured below the gap by 3% on average, while Abbe numbers were about a quarter too high, and absorption near the edge was often only half the measured."}, "notes": ["If p, d or f levels of Bi and Sb form a band edge, spin–orbit coupling mixes them, which can brighten a weak or forbidden transition, though not one that parity forbids.", "The onsets share the error of HSE06's gap. In our tests on 56 compounds of Tl, Pb or Bi, HSE06 without spin–orbit coupling missed the measured gap by 0.5 eV on average, and was usually too wide.", "The remaining notes are on the crystal's structure and ground state.", "The ground state's two gaps alone don't show whether spin–orbit coupling has inverted the bands.", "Without spin–orbit coupling, the gap in r²SCAN+rVV10 of a compound of Pb, Bi or Po can be far wider than the real one, as it is in PbTe and Bi₂Te₃.", "With spin–orbit coupling a gap in r²SCAN+rVV10 is usually too narrow, unless the bands are inverted, so it needn't be nearer the real one than the gap without."], "caution": "Some of these results are doubtful; see the notes after them.", "structure": {"cell": {"a": 4.957, "b": 18.597, "c": 8.423}, "sites": [["Ba", "4a", 0, 0.033, 0], ["Ba", "4a", 0, 0.2022, 0.3171], ["Mg", "4a", 0, 0.4085, 0.145], ["Bi", "4a", 0, 0.1693, 0.7258], ["Sb", "4a", 0, 0.44, 0.7946]], "relaxed_in": "r²SCAN+rVV10", "starting_structure": "a calculated one from the Open Quantum Materials Database"}, "values": {"refractive_index_at_long_wavelengths": 3.1, "electronic_permittivity": 9.6, "refractive_index_at_589_nm": 4.09, "refractive_index_at_589_nm_by_polarisation": {"along a": 3.97, "along b": 4.08, "along c": 4.22}, "birefringence_at_long_wavelengths": 0.059, "birefringence_at_589_nm": 0.25, "abbe_number": null, "onset_of_direct_absorption_at_1_per_μm_eV": 1.37, "onset_above_band_gap_eV": 0.18, "onset_of_direct_absorption_at_10_per_μm_eV": 1.95, "direct_absorption_at_589_nm_per_μm": 18, "efficiency_of_an_ideal_solar_cell_0.5_μm_thick_by_direct_absorption_percent": 27.9}, "ground_state": {"method": "r²SCAN+rVV10", "program": "dft", "energy_above_hull_meV_per_atom": 5, "magnetic_order": "none"}, "notes_on_the_results": {"notes": ["Every transition is moved up by 0.14 eV, which makes the least direct gap 1.28 eV, as in HSE06. The band gap in HSE06 is 1.19 eV, and without phonons nothing is absorbed between the two.", "The transition across r²SCAN+rVV10's least direct gap, at Γ, is weak: its Kane energy 2|p|²/m is 0.46 eV, as a mean over polarisations (1.4 along a, 0.00 along b and 0.00 along c). The first transition at that point whose mean Kane energy is 1 eV or more lies 0.07 eV higher.", "The polarisations' onsets lie close together: their spread, from where one reaches 1 per μm to where all do, is 0.06 eV.", "Up to 8 eV, the mean ε₂, smoothed, has a peak of 15 at 3.5 eV.", "Light of 589 nm lies above the direct gap, so the index there is the real part of a complex one, which we haven't tested and which can change fast with the wavelength. The mean index doesn't rise from 656 nm to 486, where it is 3.95 and 3.80, so it has no Abbe number.", "Sunlight (AM1.5G) offers 40.3 mA/cm² above the band gap of 1.19 eV, of which a film 500 nm thick on a mirror, with no reflection at its front, absorbs 33.9 by direct transitions. With only the radiative loss of a perfect absorber with that gap, a film's efficiency would be 27.9%.", "Spin–orbit coupling, which is left out, narrows the least direct gap by 0.37 eV, and may move the onsets by as much. A solar cell's efficiency could be far from this one."]}, "run_times": {"this_property": ["HSE06 single point with band energies (10 atoms, 48 k-points, bands at 2 k-points): 39 s on 32 vCPUs (AMD EPYC).", "r²SCAN+rVV10 single point with independent-particle optics, 2 runs (10 atoms, 120 k-points): 85 s (1 k-point for the optics, 38 empty bands) and 16 min (86 empty bands) on 4 vCPUs (AMD EPYC).", "Together these used 89 vCPU-minutes."]}}